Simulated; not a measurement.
{"formula": "Ti2Rh2SbAs", "space_group": "Pm", "property": "point defect", "of": {"defect": "Sn on As's site", "site": ["As", "1b", 0.6196, 0.5, 0.3692]}, "method": {"name": "HSE06 supercell at one k-point, with the atoms held where r²SCAN left them after a search in PBEsol, and corrected for its size", "program": "VASP 6.6.1, with our DFT code for the band gap and the permittivities, and pydefect 0.10.1 for the correction"}, "notes": ["This method can miss carriers that trap themselves on low-spin Co in its oxides, so it may miss one on Rh here, and a shallow level may in truth be deep.", "Only the nearest neighbours are listed, so longer bonds may be left out.", "A shallow level's depth isn't the hybrid's own, since the model takes its mass and permittivity from the study in r²SCAN."], "caution": "The crystal's structure or ground state is in some doubt; see the notes after the results.", "values": {"host_band_gap_eV": 1.5, "stable_charges": [0, -1], "transition_levels": [{"charges": "0/-1", "above_valence_band_eV": 0.02, "below_conduction_band_eV": 1.48, "kind": "shallow acceptor"}]}, "structure": {"cell": {"a": 10.365, "b": 4.228, "c": 10.377, "beta": 109.5}, "sites": [["Ti", "1a", 0, 0, 0], ["Ti", "1a", 0.242, 0, 0.7521], ["Ti", "1a", 0.4932, 0, 0.4865], ["Ti", "1a", 0.7484, 0, 0.2462], ["Ti", "1b", 0.1203, 0.5, 0.363], ["Ti", "1b", 0.3678, 0.5, 0.1224], ["Ti", "1b", 0.6268, 0.5, 0.8768], ["Ti", "1b", 0.8684, 0.5, 0.6208], ["Rh", "1a", 0.2417, 0, 0.9986], ["Rh", "1a", 0.4967, 0, 0.7472], ["Rh", "1a", 0.7386, 0, 0.4892], ["Rh", "1a", 0.9984, 0, 0.2416], ["Rh", "1b", 0.1186, 0.5, 0.6287], ["Rh", "1b", 0.3684, 0.5, 0.3623], ["Rh", "1b", 0.6286, 0.5, 0.1279], ["Rh", "1b", 0.8779, 0.5, 0.8781], ["Sb", "1a", 0.4963, 0, 0.9988], ["Sb", "1a", 0.7474, 0, 0.7461], ["Sb", "1a", 0.9955, 0, 0.4949], ["Sb", "1b", 0.3691, 0.5, 0.6189], ["As", "1a", 0.2455, 0, 0.2447], ["As", "1b", 0.1212, 0.5, 0.8745], ["As", "1b", 0.6196, 0.5, 0.3692], ["As", "1b", 0.8733, 0.5, 0.1222]], "relaxed_in": "r²SCAN", "starting_structure": "a calculated one from the Open Quantum Materials Database"}, "ground_state": {"method": "r²SCAN", "program": "our DFT code", "energy_above_hull_meV_per_atom": 18, "magnetic_order": "none"}, "notes_on_the_results": {"notes": ["Charges from +1 to −1 were calculated, in a supercell of 72 atoms whose images lie 10.4 Å apart. There, at one mean-value k-point, away from Γ, VASP relaxed ten defect structures with PBEsol, and then, with r²SCAN, the best at each charge that the defect held. A relaxation stops, often at its first step in the second functional, once it is predicted to gain under 4 meV more in the first or 8 meV in the second, and that gain is counted. One that runs out of steps may have up to 50 meV left. The size correction (after Kumagai and Oba) uses a static permittivity of 25 to 26 by axis. Of three sites it is on the one that is lowest at a charge of −1, by 0.04 and 0.06 eV in PBEsol. Its other charges were started only there, and on another site its levels may differ. Of the four sites that As has, only three were calculated.", "VASP then ran HSE06 on two of the defect's structures and on the perfect cell, with the atoms held. Those are the states that were stable in r²SCAN or might become so, and the hybrid hasn't tested any other charge. The valence-band top is the perfect cell's highest level, moved by r²SCAN's step from its k-point to the true top, and the gap of 1.5 eV is HSE06's by our DFT code. These values leave out spin–orbit coupling, which narrows the ground state's gap by 0.04 eV.", "As the Fermi level rises through the gap, the defect's charge goes from 0 to −1. (0/−1) is shallow: no deeper state of its hole was found, and a hydrogen-like model with a calculated band mass of 0.88 free-electron masses binds it by roughly 0.018 eV. No positive state was found to be stable in the gap.", "Counting from the valence-band top, the study from r²SCAN's energies, in the same gap, has (0/−1) shallow, about 0.018 eV from the valence-band top by a hydrogen-like model.", "At a charge of −1, it has 4 Rh at 2.64 to 2.67 Å and 6 Ti at 2.99 to 3.03 Å, where As had 4 Rh at 2.54 to 2.58 Å and 6 Ti at 2.96 to 3.00 Å.", "The remaining notes are on the crystal's structure and ground state.", "Without spin–orbit coupling, a narrow gap in r²SCAN of a compound of Sb, Te, Hg or Tl can be too wide as well as too narrow."], "on_the_method": {"known_error": "Only two deep acceptors' levels were checked, which were 0.06 and 0.13 eV deeper than measured."}}, "run_times": {"this_property": ["Our DFT code, r²SCAN single point (24 atoms, 24 k-points): 48 s on 4 vCPUs (Intel Xeon).", "Our DFT code, HSE06 single point with band energies (24 atoms, 48 k-points, bands at 3 k-points): 10 min on 32 vCPUs (Intel Xeon).", "Our DFT code, r²SCAN single point with band energies (24 atoms, 48 k-points, bands at 4 k-points): 10 s on 16 vCPUs (AMD EPYC).", "Our DFT code, r²SCAN DFPT Γ-point phonons, permittivity and Born charges with their ground state (24 atoms, 60 k-points, further k-points of its own for the field's response): 14 min on 16 vCPUs (Intel Xeon).", "pydefect, finite-size charge corrections, 10 runs: 2 to 4 s each on 4 vCPUs, summing to 24 s.", "Its runs, timed or not, include those on the perfect crystal, and the semilocal search for the defect's structures."]}}